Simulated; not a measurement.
{"formula": "RbCeZn2Cl8", "space_group": "R-3", "property": "magnetic ground state among collinear orders", "method": {"name": "r²SCAN+U (U = 1 eV on Ce)", "program": "dft", "known_error": "On oxides and halides of Ce and uranium we have tested it on only two measured magnets, which are too few to give its error."}, "notes": ["The moments are spins alone, and a site's is that within a sphere whose radius is about 0.4 of its atom's shortest bond.", "In our tests on UO₂, CeO₂ and CeF₃, the gap in r²SCAN+U was about 1 to 3 eV too narrow (against the measured gaps in Chen and Kaltsoyannis, J. Phys. Chem. C 126, 11426, 2022; Lukens et al., Chemical Science, 2023; and Itoh et al., Journal of Luminescence, 2009)."], "caution": "Some of these results are doubtful; see the notes after them.", "structure": {"cell": {"a": 6.477, "c": 28.265}, "sites": [["Rb", "3a", 0, 0, 0], ["Ce", "3b", 0, 0, 0.5], ["Zn", "6c", 0, 0, 0.2548], ["Cl", "6c", 0, 0, 0.332], ["Cl", "18f", 0.0045, 0.3507, 0.5576]], "relaxed_in": "r²SCAN+U (U = 1 eV on Ce)", "starting_structure": "a calculated one from the Alexandria database"}, "values": {"magnetic_order": "ferromagnetic", "kind_of_order_is_decided_in_this_method": false, "net_moment_μB_per_formula_unit": 1.0, "magnetisation_T": 0.034, "site_moments_μB": {"Ce": 0.99}, "list_of_orders": [{"order": "spins opposed in 2/3 of the Ce–Ce pairs at 6.48 Å and 1/3 at 10.14 Å", "energy_meV_per_magnetic_atom": 0.0}, {"order": "parallel spins", "energy_meV_per_magnetic_atom": 0}, {"order": "spins opposed in 2/3 of the Ce–Ce pairs at 6.48 Å and 2/3 at 10.14 Å", "energy_meV_per_magnetic_atom": 0.0}, {"order": "spins opposed in none of the Ce–Ce pairs at 6.48 Å and all at 10.14 Å", "energy_meV_per_magnetic_atom": 0.2}]}, "ground_state": {"method": "r²SCAN+U", "program": "dft", "energy_above_hull_meV_per_atom": 43}, "notes_on_the_results": {"notes": ["By their coarse meshes of k-points, the list's energies can be several meV off.", "The lowest orders that were compared lie within 1 meV per magnetic atom of each other, so in this method the crystal would order only below about 10 K, if at all, unless other pairs of spins couple more strongly.", "The magnetic order is undecided, since the lowest states are too close to rank with confidence. One of them has opposed spins and no net moment, and the values are for another.", "This is the lowest state found from five collinear starts. The list's distances and energies, per Ce, are from rougher runs with fewer k-points, on the structure relaxed from parallel spins. With the full k-points, and relaxed only where that promised a gain, the best other state lies within 0.1 meV per Ce of it. The list leaves out the state without moments, which lies at +988.", "The electrons with a U may settle in several states, and this is the lowest that a search found in this cell. The moment on Ce is the spin alone, without the orbital moment, which opposes the spin and is usually larger. A run that starts from free atoms' orbitals, with high parallel spins, ends instead in a metal. That lies 49 meV per atom above the lowest state that a search of the orbitals finds, with both on a starting guess that a learned potential had relaxed and DFT hadn't."]}}